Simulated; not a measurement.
{"formula": "Fe2Ni8As", "space_group": "C2/m", "property": "magnetic ground state among collinear orders", "method": {"name": "r²SCAN", "program": "dft", "known_error": "On metals of V to Ni other than oxides and halides in our tests, it told rightly whether a magnet has a net moment or is an antiferromagnet in 82 of 96, made strong magnets' net moments 14% too large on average, and gave moments to 13 of 22 that have no magnetic order. Its competing phases and elements may have used any of our builds. Put on one zero, their energies agreed within 0.13 meV per atom in nine of ten, but about one magnetic run in fifty ended in another state."}, "notes": ["The moments are spins alone, and a site's is that within a sphere whose radius is about 0.4 of its atom's shortest bond.", "A label such as Ni1 counts that element's sites, in the structure's order.", "Moments that are too large can reverse the polarisation's sign, as they do in iron.", "r²SCAN puts the magnetic metals Cr, Fe and Co too low in energy beside many of their compounds, so one that has been made can seem unstable, most of all where that element is among its competing phases.", "In our tests r²SCAN made most magnetic metals' net moments too large, a few by over half. A weak moment can be several times too large, and even a large one may not be real."], "caution": "Some of these results are doubtful; see the notes after them.", "structure": {"cell": {"a": 12.693, "b": 3.571, "c": 5.569, "beta": 105.09}, "sites": [["Fe", "4i", 0.2763, 0, 0.3547], ["Ni", "4i", 0.0923, 0, 0.4542], ["Ni", "4i", 0.1806, 0, 0.9108], ["Ni", "4i", 0.3573, 0, 0.8093], ["Ni", "4i", 0.455, 0, 0.2758], ["As", "2a", 0, 0, 0]], "relaxed_in": "r²SCAN", "starting_structure": "a calculated one from the Alexandria database"}, "values": {"magnetic_order": "ferromagnetic", "kind_of_order_is_decided_in_this_method": true, "net_moment_μB_per_formula_unit": 10.73, "magnetisation_T": 1.03, "site_moments_μB": {"Fe": 3.09, "Ni1": 0.7, "Ni2": 0.67, "Ni3": 0.63, "Ni4": 0.57}, "spin_polarisation_at_fermi_level_percent": -49, "list_of_orders": [{"order": "parallel spins", "energy_meV_per_magnetic_atom": 0}, {"order": "spins opposed in none of the Fe–Fe pairs at 2.61 Å, none at 4.23 Å and half at 5.49 Å", "energy_meV_per_magnetic_atom": 5.5}, {"order": "spins opposed in none of the Fe–Fe pairs at 2.61 Å, none at 4.23 Å and all at 5.49 Å", "energy_meV_per_magnetic_atom": 10.1}, {"order": "spins opposed in none of the Fe–Fe pairs at 2.61 Å, all at 4.23 Å and none at 5.49 Å", "energy_meV_per_magnetic_atom": 25}, {"order": "spins opposed in all of the Fe–Fe pairs at 2.61 Å, none at 4.23 Å and none at 5.49 Å", "energy_meV_per_magnetic_atom": 49}]}, "ground_state": {"method": "r²SCAN", "program": "dft", "energy_above_hull_meV_per_atom": 82}, "notes_on_the_results": {"notes": ["By their coarse meshes of k-points, the list's energies can be several meV off.", "The polarisation is averaged over about 0.1 eV, and is negative since it favours the minority spin.", "This is the lowest state found from 15 collinear starts. The list's distances and energies, per Fe or Ni atom, are from rougher runs with fewer k-points, on the structure relaxed from parallel spins. With the two compared states relaxed and with the full k-points, the best other state of short period (spins opposed in none of the pairs at 2.61 Å, none at 4.23 Å and all at 5.49 Å) lies 9.2 meV per Fe or Ni atom higher. An order that turns over less often, as with two layers up and two down, or unevenly, as with one spin in four, lies closer to parallel spins, at +4.7 meV per Fe or Ni atom with the full k-points, but isn't counted as the best other state. The list leaves out further states, from +31 up."]}}